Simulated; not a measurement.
{"formula": "Ba2SrAg", "space_group": "Cmcm", "property": "magnetic ground state among collinear orders", "method": {"name": "r²SCAN", "program": "dft", "known_error": "On metals with no moment on V to Ni or in an f shell in our tests, it told rightly whether a magnet has a net moment or is an antiferromagnet in 4 of 7, gave moments to 7 of 18 that have no magnetic order, and made weak magnets' moments several times too large. Its competing phases and elements may have used any of our builds. Put on one zero, their energies agreed within 0.13 meV per atom in nine of ten, but about one magnetic run in fifty ended in another state."}, "notes": ["The moments are spins alone, and a site's is that within a sphere whose radius is about 0.4 of its atom's shortest bond.", "The polarisation is averaged over about 0.1 eV.", "r²SCAN can give a metal moments that are too large, or that the real one lacks, and can choose the wrong order."], "caution": "Some of these results are doubtful; see the notes after them.", "values": {"magnetic_order": "ferromagnetic", "kind_of_order_is_decided_in_this_method": false, "net_moment_μB_per_formula_unit": 0.43, "magnetisation_T": 0.026, "site_moments_μB": {"Sr": 0.04}, "spin_polarisation_at_fermi_level_percent": 25, "list_of_orders": [{"order": "parallel spins", "energy_meV_per_magnetic_atom": 0}, {"order": "no moments", "energy_meV_per_magnetic_atom": 40}]}, "structure": {"cell": {"a": 4.533, "b": 14.773, "c": 11.418}, "sites": [["Ba", "8f", 0, 0.1386, 0.0705], ["Sr", "4c", 0, 0.4126, 0.25], ["Ag", "4c", 0, 0.7532, 0.25]], "relaxed_in": "r²SCAN", "starting_structure": "a calculated one from the Alexandria database"}, "ground_state": {"method": "r²SCAN", "program": "dft", "energy_above_hull_meV_per_atom": 26}, "notes_on_the_results": {"notes": ["By their coarse meshes of k-points, the list's energies can be several meV off.", "Another structure of this formula, one from Alexandria in space group Pnma, lies 12 meV per atom below the crystal.", "The magnetic order is undecided, since no order with opposed spins was tried. The values are for parallel spins.", "This is the lowest state found from two collinear starts. The list's distances and energies, per Ag, are from rougher runs with fewer k-points, on the structure relaxed from parallel spins. With the two compared states relaxed and with the full k-points, the best other state lies 39 meV per Ag higher. Most of the moment lies outside the spheres of the atoms that count as magnetic, so these energies aren't couplings between those atoms' spins."]}}